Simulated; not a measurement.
{"formula": "Cs3Cr2I9", "space_group": "R-3c", "property": "electric field gradients and quadrupole couplings", "method": {"name": "r²SCAN+U+rVV10 (U = 1 eV on Cr)", "program": "dft", "known_error": "In our tests on 74 crystals, none a known magnet or with a U, 83 quadrupole couplings lay typically 10% from the measured ones, but small ones can be far off, and in four salts with nearly degenerate d orbitals Fe's Mössbauer splittings were mostly 1.6 to 3 times too large."}, "notes": ["The gradients are for atoms at rest. Vzz is the tensor's principal value of largest size. A coupling is the size of eQVzz/h, for the isotope's tabulated quadrupole moment Q (Stone, IAEA, INDC(NDS)-0833, 2021). A site's number counts its element's sites in the structure's order.", "Spin–orbit coupling is left out, which can move the gradients at and beside I. In our tests it moved some heavy elements' by next to nothing, and Bi's in Bi₂Se₃ by over half.", "The gradients are those of the magnetic state, whose order, uneven filling of the orbitals or slight distortion can give a site a gradient or an asymmetry that the structure's symmetry forbids. Where it makes a site's atoms differ, the largest is given. An NQR line leaves out the hyperfine field of that order, which would split it.", "The remaining notes are on the crystal's structure and ground state.", "A real form can lie above another if it is made at high pressure or temperature. DFT can also misrank two forms, as r²SCAN puts rutile above anatase, and hcp Co above bcc.", "In our tests on five chlorides and bromides, the gap in r²SCAN with a U was up to 1.5 eV too narrow.", "With spin–orbit coupling a gap in r²SCAN+U+rVV10 is usually too narrow, so it needn't be nearer the real one than the gap without.", "r²SCAN+U+rVV10 can choose the wrong magnetic order, or give one to a crystal that really has none."], "caution": "The crystal's structure or ground state is in some doubt; see the notes after the results.", "values": {"sites": {"Cs": {"Vzz_1e21_V_per_m2": 3.27, "asymmetry": 0.04, "isotope": "133Cs", "quadrupole_coupling_size_MHz": 0.271, "highest_NQR_line_MHz": 0.058}, "Cr": {"Vzz_1e21_V_per_m2": -0.005, "asymmetry": 0.0, "isotope": "53Cr", "quadrupole_coupling_size_MHz": 0.018, "highest_NQR_line_MHz": 0.009}, "I1": {"Vzz_1e21_V_per_m2": -36.4, "asymmetry": 0.2, "Vzz_axis": "at right angles to c", "isotope": "127I", "quadrupole_coupling_size_MHz": 606, "highest_NQR_line_MHz": 180}, "I2": {"Vzz_1e21_V_per_m2": 43.6, "asymmetry": 0.12, "Vzz_axis": "towards a neighbouring Cr", "isotope": "127I", "quadrupole_coupling_size_MHz": 725, "highest_NQR_line_MHz": 217}}}, "structure": {"cell": {"a": 13.792, "c": 20.461}, "sites": [["Cs", "18e", 0.3392, 0, 0.25], ["Cr", "12c", 0, 0, 0.1628], ["I", "18e", 0.8428, 0, 0.25], ["I", "36f", -0.0017, 0.1649, 0.0921]], "relaxed_in": "r²SCAN+U+rVV10 (U = 1 eV on Cr)", "starting_structure": "a measured one from the Crystallography Open Database"}, "ground_state": {"method": "r²SCAN+U+rVV10", "program": "dft", "energy_above_hull_meV_per_atom": 16, "magnetic_order": "antiferromagnetic"}, "notes_on_the_results": {"notes": ["By Löwdin's projections, I1's p orbital along the axis of Vzz holds 1.88 electrons, and the two across it 1.68 each on average; I2's p orbital along the axis of Vzz holds 1.60 electrons, and the two across it 1.86 each on average. These counts move charge from anions to cations, so they compare only between sites with like neighbours, and to about 0.03 electron. In our tests such counts followed large changes of a gradient, but not always those of about 10%.", "The remaining notes are on the crystal's structure and ground state.", "Its volume ends 6% smaller than in the measured structure from which it began, which is beyond the usual error.", "The crystal lies 16 meV per atom above another structure of this formula, a measured one (COD 1530275) in space group P6_3/mmc.", "The ground state's band edges weren't searched for again with spin–orbit coupling, so its gap with that may be too wide."]}, "run_times": {"this_property": ["r²SCAN+U+rVV10 single point with electric field gradients (28 atoms, 50 k-points, spin-polarised): 82 s on 16 vCPUs (AMD EPYC).", "r²SCAN+U+rVV10 single point (28 atoms, 50 k-points, spin-polarised): 2.3 min on 16 vCPUs (AMD EPYC).", "Together these used 58 vCPU-minutes."]}}